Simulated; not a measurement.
{"formula": "La6Ga2C", "space_group": "P2_1/c", "property": "plasma frequency and Fermi velocity", "method": {"name": "r²SCAN", "program": "The DFT code and BoltzTraP2 26.3.1", "known_error": "In our tests on 28 metals, its plasma frequencies missed the measured ones by 13% in the median and were mostly too high, most of all in the magnets Fe and FeSn, at 1.7 and 2.6 times the measured."}, "notes": ["BoltzTraP2 interpolated the bands from 5900 irreducible k-points. The sums over the Fermi surface are at 300 K, without spin–orbit coupling. The plasma frequency is Drude's, unscreened. All electrons are taken to have one mean free path λ, which isn't calculated. Correlations that make electrons heavier are left out."], "caution": "The crystal's structure or ground state is in some doubt; see the notes after the results.", "structure": {"cell": {"a": 7.053, "b": 9.336, "c": 9.673, "beta": 122.58}, "sites": [["La", "4e", 0.179, 0.0432, 0.313], ["La", "4e", 0.1727, 0.7457, 0.0607], ["La", "4e", 0.3613, 0.1161, 0.0373], ["Ga", "4e", 0.3014, 0.1073, 0.6897], ["C", "2a", 0, 0, 0]], "relaxed_in": "r²SCAN", "starting_structure": "a calculated one from the Alexandria database"}, "values": {"plasma_frequency_eV": 1.58, "rms_fermi_velocity_1e5_m_per_s": 1.89, "resistivity_times_mean_free_path_1e-16_ohm_m2": 40.4, "lowest_plasma_frequency_eV": 1.37, "highest_plasma_frequency_eV": 1.84, "resistivity_times_mean_free_path_along_best_axis_1e-16_ohm_m2": 31.6, "resistivity_times_mean_free_path_along_worst_axis_1e-16_ohm_m2": 53.0}, "ground_state": {"method": "r²SCAN", "program": "dft", "energy_above_hull_meV_per_atom": 16, "magnetic_order": "none", "kind_of_order_is_decided_in_this_method": false}, "notes_on_the_results": {"notes": ["The plasma frequency is 1.84 eV along [10−1], 1.50 along b and 1.37 at 22° from [101], with a root mean square of 1.58. On their own k-mesh, these sums have 0.80 states per eV and atom at the Fermi level.", "The resistivity times λ is 31.6 × 10⁻¹⁶ Ω m² at 4° from [10−1], 42.2 along b and 53.0 at 17° from [101], with a harmonic mean of 40.4.", "The remaining notes are on the crystal's structure and ground state.", "The crystal's relaxation moved far from the starting structure.", "A rougher run with a net moment of 2 μB held in the primitive cell lay 10.5 meV per atom lower, so a state with moments probably lies lower."]}, "run_times": {"this_property": ["r²SCAN single point with band energies, 16 runs (18 atoms, 90 k-points): from 23 s (bands at 50 k-points) to 5.7 min (bands at 1,180 k-points) on 16 vCPUs, summing to 36 min.", "BoltzTraP2, band interpolation and Boltzmann transport, 5 runs (18 atoms): from 2 s (10 bands, 50 irreducible k-points) to 24 s (11 bands, 2,274 irreducible k-points) on 4 vCPUs (Intel Xeon), summing to 34 s.", "BoltzTraP2, band interpolation and Boltzmann transport (18 atoms, 11 bands, 5,900 irreducible k-points): 1.7 min on 32 vCPUs (Intel Xeon).", "Together these used 11 vCPU-hours."]}}